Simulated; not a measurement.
{"formula": "Hf2CoZn", "space_group": "P4/mmm", "property": "plasma frequency and Fermi velocity", "method": {"name": "r²SCAN", "program": "The DFT code and BoltzTraP2 26.3.1", "known_error": "In our tests on 28 metals, its plasma frequencies missed the measured ones by 13% in the median and were mostly too high, most of all in the magnets Fe and FeSn, at 1.7 and 2.6 times the measured."}, "notes": ["BoltzTraP2 interpolated the bands from 1690 irreducible k-points. The sums over the Fermi surface are at 300 K, without spin–orbit coupling, averaged over magnetic domains. The plasma frequency is Drude's, unscreened. All electrons are taken to have one mean free path λ, which isn't calculated. Correlations that make electrons heavier are left out.", "These are the figures of the magnetic order that is given, and can change much with that order.", "The remaining notes are on the crystal's structure and ground state.", "r²SCAN puts the magnetic metals Cr, Fe and Co too low in energy beside many of their compounds, so one that has been made can seem unstable, most of all where that element is among its competing phases.", "r²SCAN can give a metal moments that are too large, or that the real one lacks, and can choose the wrong order."], "structure": {"cell": {"a": 4.569, "c": 3.228}, "sites": [["Hf", "2e", 0, 0.5, 0.5], ["Co", "1a", 0, 0, 0], ["Zn", "1c", 0.5, 0.5, 0]], "relaxed_in": "r²SCAN", "starting_structure": "a calculated one from the Alexandria database"}, "values": {"plasma_frequency_eV": 3.11, "rms_fermi_velocity_1e5_m_per_s": 2.8, "resistivity_times_mean_free_path_1e-16_ohm_m2": 16.6, "lowest_plasma_frequency_eV": 2.82, "highest_plasma_frequency_eV": 3.62, "resistivity_times_mean_free_path_along_best_axis_1e-16_ohm_m2": 12.6, "resistivity_times_mean_free_path_along_worst_axis_1e-16_ohm_m2": 19.7}, "ground_state": {"method": "r²SCAN", "program": "dft", "energy_above_hull_meV_per_atom": 56, "magnetic_order": "antiferromagnetic"}, "notes_on_the_results": {"notes": ["The plasma frequency is 2.82 eV in the ab plane and 3.62 along c, with a root mean square of 3.11. On their own k-mesh, these sums have 0.79 states per eV and atom at the Fermi level.", "The resistivity times λ is 19.7 × 10⁻¹⁶ Ω m² in the ab plane and 12.6 along c, with a harmonic mean of 16.6."]}, "run_times": {"this_property": ["r²SCAN single point with band energies, 8 runs (8 atoms, 1,584 k-points, spin-polarised): from 35 s to 1.7 min (both of those: bands at 320 k-points) on 16 vCPUs, summing to 10 min.", "BoltzTraP2, band interpolation and Boltzmann transport, 4 runs (8 atoms): from 4 s (12 bands, 112 irreducible k-points) to 17 s (14 bands, 1,690 irreducible k-points) on 4 vCPUs (Intel Xeon), summing to 31 s.", "Together these used 2.8 vCPU-hours."]}}